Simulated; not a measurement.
{"formula": "Hf6CO", "space_group": "P-31c", "property": "relaxed structure and formation energy", "method": {"name": "r²SCAN", "program": "dft", "known_error": "On alloys and other crystals with few anions or none in our tests, it missed measured formation enthalpies by 0.05 eV per atom and volumes by 1.5% on average. Its competing phases and elements may have used any of our builds. Put on one zero, their energies agreed within 0.13 meV per atom in nine of ten, but about one magnetic run in fifty ended in another state."}, "notes": ["A learned potential took the relaxation's first steps, and DFT finished it. No distortion of lower symmetry was looked for, except any that an order of spins or orbitals brings, so the crystal may be unstable against one.", "The values with spin–orbit coupling rest on a further run, with no atom moved. All the others leave it out.", "The hull is built from a list of measured and predicted phases of these elements, in the same method. Most of those were relaxed by a learned potential and then loosely by DFT, which in a few left the potential's cell as it was.", "In our tests the cohesive energies of 22 transition metals missed by 0.4 eV per atom on average, and a compound carries its elements' errors in proportion.", "The states at the Fermi level are averaged over about 0.1 eV.", "The formation energy is relative to hcp Hf, graphite and O₂ molecules.", "Our list of phases has no other structure of this formula, so none was compared."], "structure": {"cell": {"a": 5.595, "c": 10.437}, "sites": [["Hf", "12i", 0.0093, 0.3307, 0.1236], ["C", "2b", 0, 0, 0], ["O", "2c", "1/3", "2/3", 0.25]], "relaxed_in": "r²SCAN", "before_relaxation": {"source": "a calculated one from the Alexandria database", "space_group": "P-31c", "cell": {"a": 5.604, "c": 10.493}, "sites": [["Hf", "12i", 0.0091, 0.3304, 0.1236], ["C", "2b", 0, 0, 0], ["O", "2c", "1/3", "2/3", 0.25]]}}, "values": {"formation_energy_eV_per_atom": -0.992, "energy_above_hull_meV_per_atom": 43, "cohesive_energy_eV_per_atom": 7.07, "band_gap_eV": 0.0, "states_at_fermi_level_per_eV_per_atom": 0.22, "unenhanced_sommerfeld_coefficient_mJ_per_K2_per_mol_of_atoms": 0.52, "density_g_per_cm3": 12.9, "volume_Å3_per_atom": 17.68, "magnetic_order": "none", "formation_energy_with_spin_orbit_eV_per_atom": -0.992, "band_gap_with_spin_orbit_eV": 0.0, "states_at_fermi_level_with_spin_orbit_per_eV_per_atom": 0.23, "dimensions_of_bonding": 3, "is_polar": false, "nearest_neighbours_Å": {"Hf–C": 2.23, "Hf–O": 2.27}, "neighbours": {"Hf": "1 C at 2.23 Å, 1 O at 2.27 Å (C–Hf–O 134°) and 12 Hf at 3.16 to 3.33 Å", "C": "6 Hf at 2.23 Å [CHf₆ octahedron]", "O": "6 Hf at 2.27 Å [OHf₆ octahedron]"}, "lowest_mixture_of_other_formulas": [{"formula": "Hf6O", "space_group": "P-31c", "share_of_atoms": 0.636, "formation_energy_eV_per_atom": -0.865, "structure_is_by_analogy": true}, {"formula": "Hf3C2", "space_group": "Fddd", "share_of_atoms": 0.312, "formation_energy_eV_per_atom": -0.929, "structure_is_from": "Alexandria"}, {"formula": "HfO2", "space_group": "P2_1/c", "share_of_atoms": 0.051, "formation_energy_eV_per_atom": -3.802, "structure_is_from": "the Materials Project"}], "energy_above_that_mixture_meV_per_atom": 43}, "notes_on_the_results": {"notes": ["The relaxed crystal is itself among the listed phases, one from Alexandria.", "No lower state came from starting with parallel spins.", "It has no gap, as the valence and conduction bands overlap, by at least 0.68 eV.", "With spin–orbit coupling it has no gap, as the valence and conduction bands overlap by at least 0.62 eV. Without it there is none, as they overlap by at least 0.68 eV. The two overlaps come from different k-points, so a change in them needn't all be the coupling's."]}, "run_times": {"relaxation_and_ground_state": ["The learned potential PET-MAD, first guess at the structure, which DFT may not use (16 atoms): 12 s on 4 vCPUs (AMD EPYC).", "r²SCAN single point, 2 runs (16 atoms): 22 s (150 k-points, light settings) and 25 s (48 k-points, spin-polarised) on 4 vCPUs (AMD EPYC).", "r²SCAN single point, 3 runs (16 atoms): from 14 s (150 k-points, spin-polarised, light settings) to 16 s (405 k-points) on 16 vCPUs (AMD EPYC), summing to 46 s.", "r²SCAN relaxation (16 atoms, 196 k-points, 5 steps): 15 s on 16 vCPUs (AMD EPYC).", "r²SCAN single point with band energies, 3 runs (16 atoms, 196 k-points): from 11 s (bands at 21 k-points) to 41 s (bands at 331 k-points) on 16 vCPUs (AMD EPYC), summing to 73 s.", "r²SCAN single point with band energies (16 atoms, 196 k-points, bands at 15 k-points): 28 s on 4 vCPUs (AMD EPYC).", "r²SCAN single point with density of states (16 atoms, 75 k-points, 600-point k-mesh for the density of states): 15 s on 16 vCPUs (AMD EPYC).", "r²SCAN+SOC single point with density of states (16 atoms, 75 k-points, 600-point k-mesh for the density of states): 62 s on 16 vCPUs (AMD EPYC).", "r²SCAN+SOC single point with band energies (16 atoms, 75 k-points, bands at 11 k-points): 16 s on 16 vCPUs (AMD EPYC).", "Together these used 66 vCPU-minutes."]}}